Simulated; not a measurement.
{"formula": "Cu2AuSn", "space_group": "Ama2", "property": "relaxed structure and formation energy", "method": {"name": "r²SCAN", "program": "dft", "known_error": "On alloys and other crystals with few anions or none in our tests, it missed measured formation enthalpies by 0.05 eV per atom and volumes by 1.5% on average. Its competing phases and elements may have used any of our builds. Put on one zero, their energies agreed within 0.13 meV per atom in nine of ten, but about one magnetic run in fifty ended in another state."}, "notes": ["A learned potential took the relaxation's first steps, and DFT finished it. No distortion of lower symmetry was looked for, except any that an order of spins or orbitals brings, so the crystal may be unstable against one.", "The values with spin–orbit coupling rest on a further run, with no atom moved. All the others leave it out.", "The hull is built from a list of measured and predicted phases of these elements, in the same method. Most of those were relaxed by a learned potential and then loosely by DFT, which in a few left the potential's cell as it was.", "In our tests the cohesive energies of 22 transition metals missed by 0.4 eV per atom on average, and a compound carries its elements' errors in proportion.", "The states at the Fermi level are averaged over about 0.1 eV.", "A label such as Cu1 counts that element's sites, in the structure's order.", "The formation energy is relative to fcc Cu, fcc Au and grey Sn.", "Our list of phases has no other structure of this formula, so none was compared.", "r²SCAN puts grey tin, the reference for Sn, about 0.1 eV per atom too far below white tin, the metal (against the real difference in Mehl et al., arXiv:2010.07168). So a metal's formation energy can be about 0.1 eV too high for each Sn atom, as our fit to measured intermetallics also finds, with a wide scatter. That changes its energy above the hull only where elemental Sn is a competing phase."], "values": {"formation_energy_eV_per_atom": 0.035, "energy_above_hull_meV_per_atom": 100, "cohesive_energy_eV_per_atom": 3.58, "band_gap_eV": 0.0, "states_at_fermi_level_per_eV_per_atom": 0.26, "unenhanced_sommerfeld_coefficient_mJ_per_K2_per_mol_of_atoms": 0.61, "density_g_per_cm3": 11.48, "volume_Å3_per_atom": 16.02, "magnetic_order": "none", "formation_energy_with_spin_orbit_eV_per_atom": 0.031, "band_gap_with_spin_orbit_eV": 0.0, "states_at_fermi_level_with_spin_orbit_per_eV_per_atom": 0.26, "dimensions_of_bonding": 3, "is_polar": true, "nearest_neighbours_Å": {"Cu–Cu": 2.55, "Cu–Sn": 2.67, "Cu–Au": 2.69}, "neighbours": {"Cu1": "5 Cu (1 at 2.55 and 4 at 2.62 Å), 2 Au at 2.72 and 2.99 Å and 4 Sn (2 at 2.79, 1 at 2.84 and 1 at 3.06 Å)", "Cu2": "3 Cu (1 at 2.55 and 2 at 2.62 Å), 4 Sn (1 at 2.67, 2 at 2.92 and 1 at 3.04 Å) and 4 Au (2 at 2.69, 1 at 2.86 and 1 at 3.04 Å)", "Au": "6 Cu at 2.69 to 3.04 Å, 4 Sn (2 at 2.79, 1 at 2.80 and 1 at 3.10 Å) and 2 Au at 2.90 Å [anticuboctahedron]", "Sn": "8 Cu at 2.67 to 3.06 Å and 4 Au (2 at 2.79, 1 at 2.80 and 1 at 3.10 Å) [anticuboctahedron]"}, "shortest_distances_of_other_pairs_Å": {"Sn–Sn": 3.97}, "lowest_mixture_of_other_formulas": [{"formula": "AuSn", "space_group": "P6_3/mmc", "share_of_atoms": 0.5, "formation_energy_eV_per_atom": -0.13, "structure_is_from": "the Materials Project"}, {"formula": "Cu", "share_of_atoms": 0.5}], "energy_above_that_mixture_meV_per_atom": 100}, "structure": {"cell": {"a": 4.36, "b": 10.33, "c": 5.69}, "sites": [["Cu", "4b", 0.25, 0.0707, 0], ["Cu", "4b", 0.25, 0.3548, 0.2824], ["Au", "4b", 0.25, 0.0926, 0.5235], ["Sn", "4b", 0.25, 0.3327, 0.7503]], "relaxed_in": "r²SCAN", "before_relaxation": {"source": "a calculated one from the Alexandria database", "space_group": "Ama2", "cell": {"a": 4.415, "b": 10.307, "c": 5.832}, "sites": [["Cu", "4b", 0.25, 0.0717, 0], ["Cu", "4b", 0.25, 0.3503, 0.2859], ["Au", "4b", 0.25, 0.0918, 0.5289], ["Sn", "4b", 0.25, 0.3343, 0.7536]]}}, "notes_on_the_results": {"notes": ["No lower state came from starting with parallel spins."]}, "run_times": {"relaxation_and_ground_state": ["The learned potential PET-MAD, first guess at the structure, which DFT may not use (8 atoms): 14 s on 4 vCPUs (AMD EPYC).", "r²SCAN single point, 5 runs (8 atoms): from 19 s (80 k-points, spin-polarised) to 41 s (720 k-points) on 4 vCPUs (Intel Xeon), summing to 2.3 min.", "r²SCAN relaxation, 2 runs (8 atoms): 25 s (336 k-points, 7 steps) and 33 s (720 k-points, 6 steps) on 16 vCPUs (Intel Xeon).", "r²SCAN single point with band energies (8 atoms, 360 k-points, bands at 312 k-points): 21 s on 16 vCPUs (Intel Xeon).", "r²SCAN single point with density of states (8 atoms, 175 k-points, 1,400-point k-mesh for the density of states): 24 s on 16 vCPUs (AMD EPYC).", "r²SCAN+SOC single point with density of states (8 atoms, 175 k-points, 1,400-point k-mesh for the density of states): 95 s on 16 vCPUs (Intel Xeon).", "Together these used 63 vCPU-minutes."]}}